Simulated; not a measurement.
{"formula": "HgGaF6", "space_group": "P-1", "property": "magnetic ground state among collinear orders", "method": {"name": "r²SCAN", "program": "dft", "known_error": "On insulators without a U in our tests, it told rightly whether a magnet has a net moment or is an antiferromagnet in 124 of 135, missed measured ordered moments by 0.4 μB on average, and gave an order to 9 of 22 that really have none. Its competing phases and elements may have used any of our builds. Put on one zero, their energies agreed within 0.13 meV per atom in nine of ten, but about one magnetic run in fifty ended in another state."}, "notes": ["The moments are spins alone, and a site's is that within a sphere whose radius is about 0.4 of its atom's shortest bond.", "A label such as F1 counts that element's sites, in the structure's order.", "The values with spin–orbit coupling rest on a further run, with no atom moved and the spins started along c. All the others leave it out."], "caution": "Some of these results are doubtful; see the notes after them.", "structure": {"cell": {"a": 5.027, "b": 5.084, "c": 5.453, "alpha": 64.2, "beta": 89.09, "gamma": 60.81}, "sites": [["Hg", "1a", 0, 0, 0], ["Ga", "1f", 0.5, 0, 0.5], ["F", "2i", 0.1165, 0.1522, 0.2588], ["F", "2i", 0.254, 0.1692, 0.7337], ["F", "2i", 0.4409, 0.4226, 0.2829]], "relaxed_in": "r²SCAN", "starting_structure": "a calculated one from the Alexandria database"}, "values": {"magnetic_order": "ferromagnetic", "kind_of_order_is_decided_in_this_method": false, "net_moment_μB_per_formula_unit": 1.0, "magnetisation_T": 0.11, "site_moments_μB": {"Hg": 0.34, "F1": 0.15, "F2": 0.15}, "with_spin_orbit": {"sizes_of_spin_moments_μB": {"Hg": 0.33, "F": {"from": 0.02, "to": 0.15}}, "net_spin_moment_μB_per_formula_unit": 0.96}, "without_it_on_the_same_k_points": {"sizes_of_spin_moments_μB": {"Hg": 0.34, "F": {"from": 0.03, "to": 0.15}}, "net_spin_moment_μB_per_formula_unit": 1.0}, "list_of_orders": [{"order": "spins opposed in none of the Hg–Hg pairs at 5.03 Å, all at 5.08 Å and all at 5.45 Å", "energy_meV_per_magnetic_atom": -0.1}, {"order": "spins opposed in none of the Hg–Hg pairs at 5.03 Å, half at 5.08 Å and half at 5.45 Å", "energy_meV_per_magnetic_atom": -0.1}, {"order": "parallel spins", "energy_meV_per_magnetic_atom": 0}, {"order": "spins opposed in all of the Hg–Hg pairs at 5.03 Å, all at 5.08 Å and none at 5.45 Å", "energy_meV_per_magnetic_atom": 0.0}]}, "ground_state": {"method": "r²SCAN", "program": "dft", "energy_above_hull_meV_per_atom": 68}, "notes_on_the_results": {"notes": ["By their coarse meshes of k-points, the list's energies can be several meV off.", "The lowest orders that were compared lie within 1 meV per magnetic atom of each other, so in this method the crystal would order only below about 10 K, if at all, unless other pairs of spins couple more strongly.", "The magnetic order is undecided, since the lowest states are too close to rank with confidence. One of them has opposed spins and no net moment, and the values are for another.", "No state is clearly lower than this one, of those found from ten collinear starts. The list's distances and energies, per Hg, are from rougher runs with fewer k-points, on the structure relaxed from parallel spins. With the two compared states relaxed and with the full k-points, the best other state lies 0.1 meV per Hg lower. That is so slight that parallel spins are shown by convention. The gap depends on the order: in r²SCAN and on the same k-points, another state, with opposed spins and no net moment, has a gap that is 0.20 eV wider. The list leaves out further states, from 0.0 up.", "At its size, the gap in r²SCAN is typically 20 to 40% too narrow, by our tests, and can be under half the real one."]}}